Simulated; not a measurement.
{"formula": "SrAg2InSn", "space_group": "Imm2", "property": "electric field gradients and quadrupole couplings", "method": {"name": "r²SCAN", "program": "dft", "known_error": "In our tests on 74 crystals, 83 quadrupole couplings of various elements lay typically 10% from the measured ones, and within 25% four times in five, though small ones can be far off."}, "notes": ["The gradients are for atoms at rest. Vzz is the tensor's principal value of largest size. A coupling is the size of eQVzz/h, for the isotope's tabulated quadrupole moment Q (Stone, IAEA, INDC(NDS)-0833, 2021). A site's number counts its element's sites in the structure's order.", "Spin–orbit coupling is left out, which can move the gradients at and beside In and Sn. In our tests it moved some heavy elements' by next to nothing, and Bi's in Bi₂Se₃ by over half."], "caution": "Some of these results are doubtful; see the notes after them.", "structure": {"cell": {"a": 4.547, "b": 4.708, "c": 11.974}, "sites": [["Sr", "2a", 0, 0, 0], ["Ag", "2a", 0, 0, 0.3836], ["Ag", "2b", 0, 0.5, 0.7395], ["In", "2b", 0, 0.5, 0.2609], ["Sn", "2a", 0, 0, 0.6102]], "relaxed_in": "r²SCAN", "starting_structure": "a calculated one from the Alexandria database"}, "values": {"sites": {"Sr": {"Vzz_1e21_V_per_m2": 2.53, "asymmetry": 0.67, "isotope": "87Sr", "quadrupole_coupling_size_MHz": 18.6, "highest_NQR_line_MHz": 2.99}, "Ag1": {"Vzz_1e21_V_per_m2": 5.4, "asymmetry": 0.48}, "Ag2": {"Vzz_1e21_V_per_m2": -3.05, "asymmetry": 0.7}, "In": {"Vzz_1e21_V_per_m2": -3.77, "asymmetry": 0.22, "Vzz_axis": "along c", "isotope": "115In", "quadrupole_coupling_size_MHz": 70.3, "highest_NQR_line_MHz": 11.7}, "Sn": {"Vzz_1e21_V_per_m2": 5.84, "asymmetry": 0.2}}}, "ground_state": {"method": "r²SCAN", "program": "dft", "energy_above_hull_meV_per_atom": 39, "magnetic_order": "none"}, "notes_on_the_results": {"notes": ["By Löwdin's projections, In's p orbital along the axis of Vzz holds 0.81 electrons, and the two across it 0.78 each on average. These counts move charge from anions to cations, so they compare only between sites with like neighbours, and to about 0.03 electron. In our tests an imbalance of under 0.2 electron followed the gradient poorly.", "At Sr, Ag1, Ag2 and Sn, a coarser mesh of k-points may change the gradient by up to a quarter, or by 0.04 × 10²¹ V/m² where it is small."]}, "run_times": {"this_property": ["r²SCAN single point with electric field gradients (5 atoms, 3,087 k-points): 26 s on 16 vCPUs (AMD EPYC).", "r²SCAN single point with electric field gradients (5 atoms, 1,600 k-points): 45 s on 4 vCPUs (AMD EPYC).", "r²SCAN single point (5 atoms, 864 k-points): 42 s on 4 vCPUs (AMD EPYC).", "Together these used 13 vCPU-minutes."]}}